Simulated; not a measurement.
{"formula": "RuAl", "space_group": "Pm-3m", "property": "relaxed structure and ground state", "method": {"name": "r²SCAN+rVV10", "program": "dft", "in_general": "The crystal is relaxed with density functional theory in a plane-wave PAW code, using r²SCAN+rVV10, with spin. That is r²SCAN, a meta-GGA functional, with the nonlocal rVV10 term for dispersion forces. DFT starts from a learned potential's guess (PET-MAD or PET-OMat) where that lies near the starting structure, and from the starting structure too where the guess goes far. A few collinear magnetic orders are tried wherever a moment survives, and the relaxation keeps the starting symmetry unless such an order lowers it. All this is at 0 K, for perfectly ordered crystals, without zero-point energy, spin–orbit coupling or a Hubbard U."}, "values": {"volume_Å3_per_atom": 13.18, "density_g_per_cm3": 8.07, "formation_energy_eV_per_atom": -0.696, "cohesive_energy_eV_per_atom": 5.92, "band_gap_eV": 0.0, "magnetic_order": "none"}, "structure": {"cell": {"a": 2.976}, "sites": [["Ru", "1a", 0, 0, 0], ["Al", "1b", 0.5, 0.5, 0.5]], "relaxed_in": "r²SCAN+rVV10", "starting_structure": "a measured one from the Crystallography Open Database", "before_relaxation": {"space_group": "Pm-3m", "cell": {"a": 2.992}, "sites": [["Ru", "1a", 0, 0, 0], ["Al", "1b", 0.5, 0.5, 0.5]]}}, "measured": ["Measured at an unlisted temperature: a = 2.992 Å (Acta Metallurgica 41, 863, 1993; COD 1527371). The relaxed volume is 1.6% smaller."], "notes_on_the_results": {"notes": ["Relaxed RuAl: space group Pm-3m, 2 atoms in the primitive cell, 13.18 Å³ per atom, 8.07 g/cm³", "Neighbours: Ru has 8 Al at 2.58 Å and 6 Ru at 2.98 Å. Al has 8 Ru at 2.58 Å and 6 Al at 2.98 Å.", "Formation energy: −0.696 eV per atom, from hcp Ru (space group P6_3/mmc) and fcc Al (space group Fm-3m).", "Cohesive energy: 5.92 eV per atom, from free atoms. The elements' own are Ru 6.69, Al 3.74. The calculated values leave out spin–orbit coupling.", "Magnetism: no moments. No lower state came from starting with parallel or opposed spins.", "Band gap (r²SCAN+rVV10): none, so it is a metal. The density of states at the Fermi level, averaged over about 0.1 eV, is 0.76 per eV per atom."]}, "run_times": {"this_calculation": ["r²SCAN+rVV10 single point, 8 runs: from 2 s (2 atoms, 2,048 k-points, spin-polarised, light settings) to 17 s (4 atoms, 1,024 k-points, spin-polarised, light settings) on 4 vCPUs, summing to 68 s.", "r²SCAN+rVV10 relaxation, 2 runs (2 atoms, 4 steps): 12 s (8,788 k-points) and 13 s (3,456 k-points) on 4 vCPUs.", "r²SCAN+rVV10 single point with band energies (2 atoms, 13×13×13 k-mesh, bands at 288 k-points): 2 s on 4 vCPUs (AMD EPYC).", "Together these used 6.3 vCPU-minutes."]}}